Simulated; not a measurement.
{"formula": "In5GaSn4", "space_group": "P4/mmm", "property": "plasma frequency and Fermi velocity", "method": {"name": "r²SCAN", "program": "The DFT code and BoltzTraP2 26.3.1", "known_error": "In our tests on 28 metals, its plasma frequencies missed the measured ones by 13% in the median and were mostly too high, most of all in the magnets Fe and FeSn, at 1.7 and 2.6 times the measured."}, "notes": ["BoltzTraP2 interpolated the bands from 9537 irreducible k-points. The sums over the Fermi surface are at 300 K, without spin–orbit coupling. The plasma frequency is Drude's, unscreened. All electrons are taken to have one mean free path λ, which isn't calculated. Correlations that make electrons heavier are left out.", "The remaining notes are on the crystal's structure and ground state.", "r²SCAN puts grey tin, the reference for Sn, about 0.1 eV per atom too far below white tin, the metal (against the real difference in Mehl et al., arXiv:2010.07168). So a metal's formation energy can be about 0.1 eV too high for each Sn atom, as our fit to measured intermetallics also finds, with a wide scatter. That changes its energy above the hull only where elemental Sn is a competing phase."], "values": {"plasma_frequency_eV": 9.53, "rms_fermi_velocity_1e5_m_per_s": 13.6, "resistivity_times_mean_free_path_1e-16_ohm_m2": 7.66, "lowest_plasma_frequency_eV": 9.17, "highest_plasma_frequency_eV": 10.19, "resistivity_times_mean_free_path_along_best_axis_1e-16_ohm_m2": 6.85, "resistivity_times_mean_free_path_along_worst_axis_1e-16_ohm_m2": 8.14}, "structure": {"cell": {"a": 4.063, "c": 15.846}, "sites": [["In", "1a", 0, 0, 0], ["In", "2g", 0, 0, 0.2028], ["In", "2g", 0, 0, 0.4049], ["Ga", "1d", 0.5, 0.5, 0.5], ["Sn", "2h", 0.5, 0.5, 0.1035], ["Sn", "2h", 0.5, 0.5, 0.3133]], "relaxed_in": "r²SCAN", "starting_structure": "a calculated one from the Alexandria database"}, "ground_state": {"method": "r²SCAN", "program": "dft", "energy_above_hull_meV_per_atom": 128, "magnetic_order": "none"}, "notes_on_the_results": {"notes": ["The plasma frequency is 9.17 eV in the ab plane and 10.19 along c, with a root mean square of 9.53. On their own k-mesh, these sums have 0.49 states per eV and atom at the Fermi level.", "The resistivity times λ is 8.14 × 10⁻¹⁶ Ω m² in the ab plane and 6.85 along c, with a harmonic mean of 7.66."]}, "run_times": {"this_property": ["r²SCAN single point with band energies (10 atoms, 196 k-points, bands at 40 k-points): 17 s on 4 vCPUs (AMD EPYC).", "r²SCAN single point with band energies, 18 runs (10 atoms, 196 k-points): from 9 s (bands at 90 k-points) to 66 s (bands at 1,785 k-points) on 16 vCPUs (AMD EPYC), summing to 10 min.", "BoltzTraP2, band interpolation and Boltzmann transport, 5 runs (10 atoms, 12 bands): from 18 s (90 irreducible k-points) to 35 s (1,309 irreducible k-points) on 4 vCPUs (Intel Xeon), summing to 2.0 min.", "BoltzTraP2, band interpolation and Boltzmann transport, 2 runs (10 atoms, 12 bands): 78 s (3,570 irreducible k-points) and 8.1 min (9,537 irreducible k-points) on 32 vCPUs (AMD EPYC).", "Together these used 8.0 vCPU-hours."]}}